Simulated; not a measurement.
{"formula": "CuMg30VO32", "space_group": "Pmmm", "property": "orbital make-up of the electronic states", "method": {"name": "r²SCAN+U (U = 1 eV on V), with Löwdin's projections of the states", "program": "our DFT code", "known_error": "In our tests on eleven compounds of Cr to Ni, VASP's U, which acts on other orbitals than our DFT code's, gave the d states 1 to 9 points more of the valence edge, in one made the lowest empty state another band's, and moved the d states' centre up by up to 0.4 eV and the anion's p down by up to 0.6 in the five where those were compared, while another choice of orbitals often changes a share by 10 to 60% of itself."}, "notes": ["Our DFT code projects the states on free atoms' orbitals, made orthogonal by Löwdin's method, and our own script averages over energy, so counts and shares are approximate.", "A shell's centre is the mean energy of the middle 80% of its filled states, over all its element's atoms, and its marks are the means around their 10% and 90% points. Its count includes its share of the bonds, so a formally empty shell has one too.", "What a shell has below the lowest energy that is counted, as in the 2s bands of N, O and F, is left out, so its count can be short.", "Energies are from the valence-band top, and states are counted down to −12 eV. A shell may have gaps between its marks, so its centre is a mean and needn't be a level. Weight in a distant band can pull a mark far out, and the centre too.", "The U lowers the filled states of the shell that it acts on and raises the empty ones, so these figures depend on its size.", "The shares of the highest filled and the lowest empty state are means over any states that are degenerate with them. Those within 0.3 eV can differ, since a flatter band nearby can outweigh that state.", "The rest of the states lies in shells that aren't named, such as most elements' outer s, or in no orbital, as between the atoms. Most metals' empty p shells aren't projected on, so their neighbours' counts and shares take in part of that weight.", "The remaining notes are on the crystal's structure and ground state.", "r²SCAN binds monovalent Cu in oxides too weakly against divalent Cu and the metal, by about 0.1 eV for each Cu atom in our test against measurement. So it makes Cu₂O unstable against CuO and Cu, though the real one is stable.", "In our tests on oxides, the gap in r²SCAN with a U missed measured ones by 0.5 eV on average, and was about as often too wide as too narrow.", "r²SCAN+U can choose the wrong magnetic order, or give one to a crystal that really has none.", "With a U, an order of the d orbitals can distort a crystal far more than it really does."], "caution": "The crystal's structure or ground state is in some doubt; see the notes after the results.", "structure": {"cell": {"a": 8.412, "b": 8.428, "c": 8.436}, "sites": [["Cu", "1a", 0, 0, 0], ["Mg", "1b", 0.5, 0, 0], ["Mg", "1d", 0.5, 0, 0.5], ["Mg", "1e", 0, 0.5, 0], ["Mg", "1f", 0.5, 0.5, 0], ["Mg", "1g", 0, 0.5, 0.5], ["Mg", "1h", 0.5, 0.5, 0.5], ["Mg", "4u", 0, 0.2502, 0.2461], ["Mg", "4v", 0.5, 0.25, 0.249], ["Mg", "4w", 0.2501, 0, 0.2447], ["Mg", "4x", 0.2498, 0.5, 0.2488], ["Mg", "4y", 0.2481, 0.2484, 0], ["Mg", "4z", 0.2503, 0.2518, 0.5], ["V", "1c", 0, 0, 0.5], ["O", "2i", 0.261, 0, 0], ["O", "2j", 0.2444, 0, 0.5], ["O", "2k", 0.2515, 0.5, 0], ["O", "2l", 0.2502, 0.5, 0.5], ["O", "2m", 0, 0.2608, 0], ["O", "2n", 0, 0.2501, 0.5], ["O", "2o", 0.5, 0.2512, 0], ["O", "2p", 0.5, 0.2489, 0.5], ["O", "2q", 0, 0, 0.2676], ["O", "2r", 0, 0.5, 0.2524], ["O", "2s", 0.5, 0, 0.2536], ["O", "2t", 0.5, 0.5, 0.2512], ["O", "8A", 0.2494, 0.249, 0.2505]], "relaxed_in": "r²SCAN+U (U = 1 eV on V)", "starting_structure": "a calculated one from the Materials Project"}, "values": {"filled_shells": {"Cu 3d": {"electrons_per_atom": 9.9, "centre_eV": -0.84, "lower_mark_eV": -2.9, "upper_mark_eV": -0.1}, "V 3d": {"electrons_per_atom": 3.2, "centre_eV": -3.76, "lower_mark_eV": -7.5, "upper_mark_eV": -1.4}, "O 2p": {"electrons_per_atom": 5.5, "centre_eV": -5.3, "lower_mark_eV": -7.2, "upper_mark_eV": -4.0}}, "shares_within_0.3_eV_of_the_valence_band_top_percent": {"Cu 3d": 82, "O 2p": 16, "the rest": 3}, "shares_within_0.3_eV_of_the_conduction_band_bottom_percent": {"V 3d": 83, "O 2p": 12, "Cu 3d": 2, "the rest": 2}, "shares_of_the_highest_filled_state_percent": {"Cu 3d": 81, "O 2p": 17, "the rest": 2}, "shares_of_the_lowest_empty_state_percent": {"V 3d": 85, "O 2p": 12, "the rest": 3}, "other_spins_edge_below_the_valence_band_top_eV": 0.02, "other_spins_edge_above_the_conduction_band_bottom_eV": 1.22, "top_and_bottom_have_opposite_spins": false}, "ground_state": {"method": "r²SCAN+U", "program": "our DFT code", "energy_above_hull_meV_per_atom": 30, "magnetic_order": "ferromagnetic", "kind_of_order_is_decided_in_this_method": false}, "notes_on_the_results": {"notes": ["The remaining notes are on the crystal's structure and ground state.", "The crystal's structure is within 0.1 Å of space group P4/mmm.", "The crystal's relaxation began in space group P4/mmm with 64 atoms in the primitive cell, and didn't keep that symmetry.", "The magnetic order is undecided, since the lowest states are too close to rank with confidence. The spins lie 8.4 Å or more apart and hardly couple, so they would be paramagnetic at all but the lowest temperatures.", "The electrons with a U may settle in several states, and this is the lowest that a search found in this cell."]}, "run_times": {"this_property": ["Our DFT code, r²SCAN+U single point with density of states (64 atoms, 4×4×4 k-mesh, 7×7×7 k-mesh for the density of states, spin-polarised): 14 min on 16 vCPUs (Intel Xeon)."]}}